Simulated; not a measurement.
{"molecule": "PHMe2", "what": "How dimethylphosphine ionises, takes up an electron and breaks into ions, in the gas", "formula": "C2H7P", "ligands": {"Me": "methyl"}, "about": "Each species is calculated as one molecule in vacuum, in its lowest form found. Molecules are chosen to fill series, and some have never been made.", "series": ["The ions of MHMe2, in the gas", "The ions of PMe2X, in the gas", "The ions of PHX2, in the gas", "The ions of PH₃₋ₙMeₙ, in the gas", "The ions of PHMeₙ, in the gas", "Ions by the loss of H from MHMe2, in the gas", "Ions by the loss of X from PMe2X, in the gas", "Ions by the loss of H from PHX2, in the gas", "Ions by the loss of H from PH₃₋ₙMeₙ, in the gas", "Ions by the loss of H from PHMeₙ, in the gas", "Ions by the loss of Me from MHMe2, in the gas", "Ions by the loss of Me from PMe2X, in the gas", "Ions by the loss of X from PHX2, in the gas", "Ions by the loss of Me from PH₃₋ₙMeₙ, in the gas"], "method": {"program": "PySCF 2.15.1, with density fitting. Our own code converges most of its orbitals, by direct minimisation, moves the atoms, and does some of its sums in a faster order.", "structures": "Relaxed in ωB97X-D3(BJ) and def2-TZVP (def2-SVP on C and H past 12 atoms), with core potentials beyond Kr, and with diffuse s and p functions for an anion. Differences of its forces gave the harmonic vibrations. Hirshfeld's charges and spins rest on spherical, spin-restricted Hartree–Fock atoms in their ground configurations, with fractional fillings.", "search": "A neutral's shapes, conformers and spins were searched with the learned potential OrbMol-v2, and then with DFT. Each ion was relaxed in its likely spins, first in def2-SVP, from the neutral's structure, from forms that the potential proposed and, with up to 8 atoms, from stretched and bent ones. It's the lowest form that any start reached, even if its bonds changed. Other isomers weren't searched for, and may lie lower.", "energies": "Differences of single points on those structures, with all electrons and scalar relativity (X2C), in x2c-TZVPPall with diffuse s, p and d functions (on H, x2c-TZVPall with a diffuse s). Each electronic state is the lowest found in ωB97X-D3(BJ), and the other methods start from it. Open shells are unrestricted, and so is a singlet where that was found to lower it. The main method is ωB97M-V, whose VV10 term is added after convergence, and B2GP-PLYP is a double hybrid. Each species has the spin that is lowest in ωB97M-V, unless all three other functionals put another lower. PBE0, and r²SCAN more so, tend to spread a hole or an extra electron too widely, which makes such ions too stable. An anion counts only if it holds its electron, in ωB97M-V and at its own structure, since the energy of one that doesn't depends on the basis.", "CCSD(T)": "On BHandHLYP's determinant of the same state, in x2c-QZVPPall with diffuse s to f functions (on H, x2c-TZVPPall with diffuse s and p). The empty orbitals are cut to the natural ones with fillings over about 10⁻⁴, and MP2 adds the rest. The valence is correlated, with the outer core of groups 1 to 12 and the filled d shell of groups 13 and 14. It isn't extrapolated to a complete basis.", "shared_terms": "Every method's value includes the same spin–orbit shift, from two-component X2C with Boettger's screening, in a split-valence basis, with 30% exact and 70% non-collinear Slater exchange, whose spin part is scaled where a transition metal's spin would otherwise change. In tests that scaling itself lowered a state by up to 0.14 eV (2% of an ionisation energy), and which states had it isn't recorded. The shift can also miss much of a degenerate level's lowering, which matters most in small radicals of heavy metals. Adiabatic values and thresholds are for 0 K, with the same unscaled zero-point energies. Vertical ones have none. An affinity is positive where the anion lies below the neutral.", "neutrals_whose_search_was_refined_in_PBE0-D3(BJ)_in_dft": ["PHMe2", "PMe2", "CH3"]}, "checks_against_measurements": ["On 58 measured vertical ionisation energies of main-group molecules (all closed-shell, and mostly halides, hydrides and organics), ωB97M-V is off by a mean of 0.14 eV (1.3%), which passes the limit of 3% that was set beforehand, as do its trends. Its mean signed error is -0.7%, and its largest is 0.64 eV. Its differences between related molecules are 8% off, and 123 of the 123 that are clearly not zero have the right sign. The other methods' mean errors are PBE0-D3(BJ) 2.6% on 58, r²SCAN-D4 3.9% on 58, B2GP-PLYP-D3(BJ) 1.5% on 58, CCSD(T) 0.8% on 57.", "On 34 measured adiabatic ionisation energies of main-group molecules (mostly small hydrides, halides and alkyls, and none of Ga, In, Sn or Zn), ωB97M-V is off by a mean of 0.16 eV (1.6%), which passes the limit of 3% that was set beforehand, as do its trends. It had no case like this one, so this counts as unchecked.", "On 16 measured thresholds of dissociative ionisation (of halomethanes, three hydrides and three carbonyls), ωB97M-V is off by a mean of 0.25 eV (2.1%), which passes the limit of 3% that was set beforehand, as do its trends. It had no case like this one, so this counts as unchecked.", "Vertical affinities and the other thresholds have no check of their own."], "check_of_the_search": "120 of these molecules, of up to 25 atoms, were drawn at random and calculated again from other starts, with twice the search. Of 63 main-group ones, 59 kept their ionisation energies and adiabatic affinity within 0.05 eV (about 0.5% of an ionisation energy), and in 1 a value changed by over 0.2 eV or only one search found the ion. Of 57 with a transition metal, 54 kept their ionisation energies and adiabatic affinity within 0.05 eV (about 0.5% of an ionisation energy), and in none a value changed by over 0.2 eV or only one search found the ion.", "check_in_a_second_code": "Psi4 1.11 repeated ωB97M-V's single points for 56 small molecules drawn at random, from its own first guess and with no search for the electronic state. Of 99 adiabatic ionisation energies and affinities, 88 agree within 0.02 eV (about 0.2% of an ionisation energy, or 1% of an affinity), and 9 differ by over 0.1 eV. In 8 of those Psi4's total energies are the higher, as they would be if it stopped in a higher state. The median difference is 0.3 meV. ", "ionisation": {"vertical_ionisation_energy": {"eV": {"ωB97M-V": 9.01, "PBE0-D3(BJ)": 8.86, "r²SCAN-D4": 8.79, "B2GP-PLYP-D3(BJ)": 8.93, "CCSD(T)": 9.07}, "agreement": "They agree on its sign, and span 0.28 eV (3% of ωB97M-V's).", "of_which_eV": {"spin–orbit": 0.0}}, "adiabatic_ionisation_energy": {"eV": {"ωB97M-V": 8.29, "PBE0-D3(BJ)": 8.1, "r²SCAN-D4": 8.03, "B2GP-PLYP-D3(BJ)": 8.17, "CCSD(T)": 8.32}, "agreement": "They agree on its sign, and span 0.29 eV (3% of ωB97M-V's).", "of_which_eV": {"zero-point": -0.02, "spin–orbit": 0.0}}, "the_ion's_relaxation_from_the_neutral's_structure_in_ωB97M-V_eV": -0.7, "the_orbital_that_is_emptied_in_ωB97M-V": {"percent_on": {"P 3p": 68, "P 3s": 14, "H 1s": 10, "C 2p": 7}, "rms_radius_Å": 1.6, "without_that_electron_it_is_a": "doublet"}}, "attachment": {"notes": ["At the neutral's structure, PHMe2⁻ isn't bound in these calculations, so no vertical affinity is given.", "No form of PHMe2⁻ was found that holds its electron and lies less than 1 eV above PHMe2, in ωB97X-D3(BJ) and without zero-point energy."]}, "breaking": {"a_threshold_is": "The least energy that an electron has to bring, for two parts at rest in their lowest forms. An ion can appear later than that, since no barrier or rate of breaking is calculated, and attachment happens only at the molecule's resonances, which aren't calculated either. A negative threshold means that the step gives out energy. To break a bond into neutrals or an ion pair, an electron usually has to excite the molecule first, which can take several eV more than the energy given. Only the breaks that are listed were calculated, and another, such as one within a ligand or the loss of H2 or HX, may need less.", "breaks": [{"parts": [{"species": "PMe2", "name": "dimethylphosphorus", "spins": {"PMe2": "doublet", "PMe2⁺": "singlet", "PMe2⁻": "singlet"}, "in_ωB97M-V_eV": {"adiabatic ionisation energy": 7.76, "adiabatic electron affinity": 0.6}}, {"species": "H", "name": "hydrogen atom", "spins": {"H": "doublet", "H⁺": "singlet", "H⁻": "singlet"}, "in_ωB97M-V_eV": {"adiabatic ionisation energy": 13.45, "adiabatic electron affinity": 0.76}}], "thresholds": [{"bond dissociation energy at 0 K": "PHMe2 → PMe2 + H", "eV": {"ωB97M-V": 3.39, "PBE0-D3(BJ)": 3.23, "r²SCAN-D4": 3.22, "B2GP-PLYP-D3(BJ)": 3.28, "CCSD(T)": 3.38}, "agreement": "They agree on its sign, and span 0.17 eV (5% of ωB97M-V's).", "of_which_eV": {"zero-point": -0.28, "spin–orbit": 0.0}}, {"dissociative ionisation": "e⁻ + PHMe2 → PMe2⁺ + H + 2 e⁻", "eV": {"ωB97M-V": 11.16, "PBE0-D3(BJ)": 11.21, "r²SCAN-D4": 11.26, "B2GP-PLYP-D3(BJ)": 11.2, "CCSD(T)": 11.33}, "agreement": "They agree on its sign, and span 0.17 eV (2% of ωB97M-V's).", "of_which_eV": {"zero-point": -0.33, "spin–orbit": 0.0}, "dissociation_energy_of_PHMe2⁺_into_these_in_ωB97M-V_eV": 2.87}, {"dissociative ionisation": "e⁻ + PHMe2 → PMe2 + H⁺ + 2 e⁻", "eV": {"ωB97M-V": 16.85, "PBE0-D3(BJ)": 16.87, "r²SCAN-D4": 16.82, "B2GP-PLYP-D3(BJ)": 16.86, "CCSD(T)": 16.98}, "agreement": "They agree on its sign, and span 0.16 eV (1% of ωB97M-V's).", "of_which_eV": {"zero-point": -0.28, "spin–orbit": 0.0}, "dissociation_energy_of_PHMe2⁺_into_these_in_ωB97M-V_eV": 8.56}, {"dissociative attachment": "e⁻ + PHMe2 → PMe2⁻ + H", "eV": {"ωB97M-V": 2.79, "PBE0-D3(BJ)": 2.76, "r²SCAN-D4": 2.76, "B2GP-PLYP-D3(BJ)": 2.77, "CCSD(T)": 2.75}, "agreement": "They agree on its sign, and span 0.04 eV (1% of ωB97M-V's).", "of_which_eV": {"zero-point": -0.32, "spin–orbit": 0.0}}, {"dissociative attachment": "e⁻ + PHMe2 → PMe2 + H⁻", "eV": {"ωB97M-V": 2.63, "PBE0-D3(BJ)": 2.65, "r²SCAN-D4": 2.54, "B2GP-PLYP-D3(BJ)": 2.77, "CCSD(T)": 2.66}, "agreement": "They agree on its sign, and span 0.23 eV (9% of ωB97M-V's).", "of_which_eV": {"zero-point": -0.28, "spin–orbit": 0.0}}, {"ion pair": "e⁻ + PHMe2 → PMe2⁺ + H⁻ + e⁻", "eV": {"ωB97M-V": 10.39, "PBE0-D3(BJ)": 10.62, "r²SCAN-D4": 10.58, "B2GP-PLYP-D3(BJ)": 10.69, "CCSD(T)": 10.6}, "agreement": "They agree on its sign, and span 0.30 eV (3% of ωB97M-V's).", "of_which_eV": {"zero-point": -0.33, "spin–orbit": 0.0}}]}, {"parts": [{"species": "PHMe", "name": "hydrido(methyl)phosphorus", "spins": {"PHMe": "doublet", "PHMe⁺": "singlet", "PHMe⁻": "singlet"}, "in_ωB97M-V_eV": {"adiabatic ionisation energy": 8.55, "adiabatic electron affinity": 0.87}}, {"species": "CH3", "name": "methyl radical", "spins": {"CH3": "doublet", "CH3⁺": "singlet", "CH3⁻": "singlet"}, "in_ωB97M-V_eV": {"adiabatic ionisation energy": 9.74, "adiabatic electron affinity": 0.05}}], "thresholds": [{"bond dissociation energy at 0 K": "PHMe2 → PHMe + CH3", "eV": {"ωB97M-V": 3.11, "PBE0-D3(BJ)": 2.99, "r²SCAN-D4": 2.79, "B2GP-PLYP-D3(BJ)": 2.97, "CCSD(T)": 3.05}, "agreement": "They agree on its sign, and span 0.32 eV (10% of ωB97M-V's).", "of_which_eV": {"zero-point": -0.28, "spin–orbit": 0.0}}, {"dissociative ionisation": "e⁻ + PHMe2 → PHMe⁺ + CH3 + 2 e⁻", "eV": {"ωB97M-V": 11.66, "PBE0-D3(BJ)": 11.79, "r²SCAN-D4": 11.68, "B2GP-PLYP-D3(BJ)": 11.67, "CCSD(T)": 11.75}, "agreement": "They agree on its sign, and span 0.13 eV (1% of ωB97M-V's).", "of_which_eV": {"zero-point": -0.31, "spin–orbit": 0.0}, "dissociation_energy_of_PHMe2⁺_into_these_in_ωB97M-V_eV": 3.37}, {"dissociative ionisation": "e⁻ + PHMe2 → PHMe + CH3⁺ + 2 e⁻", "eV": {"ωB97M-V": 12.85, "PBE0-D3(BJ)": 12.98, "r²SCAN-D4": 12.94, "B2GP-PLYP-D3(BJ)": 12.75, "CCSD(T)": 12.85}, "agreement": "They agree on its sign, and span 0.23 eV (2% of ωB97M-V's).", "of_which_eV": {"zero-point": -0.24, "spin–orbit": 0.0}, "dissociation_energy_of_PHMe2⁺_into_these_in_ωB97M-V_eV": 4.56}, {"dissociative attachment": "e⁻ + PHMe2 → PHMe⁻ + CH3", "eV": {"ωB97M-V": 2.25, "PBE0-D3(BJ)": 2.24, "r²SCAN-D4": 2.05, "B2GP-PLYP-D3(BJ)": 2.21, "CCSD(T)": 2.17}, "agreement": "They agree on its sign, and span 0.20 eV (9% of ωB97M-V's).", "of_which_eV": {"zero-point": -0.3, "spin–orbit": 0.0}}, {"dissociative attachment": "e⁻ + PHMe2 → PHMe + CH3⁻", "eV": {"ωB97M-V": 3.06, "PBE0-D3(BJ)": 3.07, "r²SCAN-D4": 2.92, "B2GP-PLYP-D3(BJ)": 3.02, "CCSD(T)": 2.99}, "agreement": "They agree on its sign, and span 0.15 eV (5% of ωB97M-V's).", "of_which_eV": {"zero-point": -0.31, "spin–orbit": 0.0}}, {"ion pair": "e⁻ + PHMe2 → PHMe⁺ + CH3⁻ + e⁻", "eV": {"ωB97M-V": 11.61, "PBE0-D3(BJ)": 11.86, "r²SCAN-D4": 11.81, "B2GP-PLYP-D3(BJ)": 11.72, "CCSD(T)": 11.69}, "agreement": "They agree on its sign, and span 0.25 eV (2% of ωB97M-V's).", "of_which_eV": {"zero-point": -0.34, "spin–orbit": 0.0}}]}], "notes": ["In ωB97M-V the lowest dissociative ionisation here is e⁻ + PHMe2 → PMe2⁺ + H + 2 e⁻, at 11.16 eV. It's the lowest in the other methods too.", "In ωB97M-V the lowest dissociative attachment here is e⁻ + PHMe2 → PHMe⁻ + CH3, at 2.25 eV. It's the lowest in the other methods too."]}, "structures": [{"species": "PHMe2", "spin": "singlet", "in_ωB97X-D3(BJ)": {"parts": [{"part": "P", "count": 1, "Hirshfeld_charge_e": 0.07}, {"part": "H", "count": 1, "distances_Å": {"P–H": 1.417}, "Hirshfeld_charge_e": -0.01}, {"part": "Me", "count": 2, "distances_Å": {"P–C": 1.845}, "Hirshfeld_charge_e": -0.03}], "angles_degrees": {"C–P–C": [100], "C–P–H": [97]}, "zero_point_energy_eV": 2.303, "atoms_Å": "P 0.000 0.000 0.000; H -0.936 0.412 0.981; C 1.400 1.069 0.550; H 2.297 0.789 -0.007; H 1.606 0.980 1.618; H 1.176 2.112 0.315; C 0.483 -1.594 0.794; H 0.761 -1.477 1.844; H -0.343 -2.303 0.720; H 1.332 -2.016 0.250"}}, {"species": "PHMe2⁺", "spin": "doublet", "⟨S²⟩_in_ωB97M-V": 0.75, "starts_relaxed": {"by the learned potential": 18, "by DFT": 2}, "in_ωB97X-D3(BJ)": {"parts": [{"part": "P", "count": 1, "Hirshfeld_charge_e": 0.5, "Hirshfeld_spin": 0.76}, {"part": "H", "count": 1, "distances_Å": {"P–H": 1.403}, "Hirshfeld_charge_e": 0.08, "Hirshfeld_spin": 0.04}, {"part": "Me", "count": 2, "distances_Å": {"P–C": 1.788}, "Hirshfeld_charge_e": 0.21, "Hirshfeld_spin": 0.1}], "angles_degrees": {"C–P–C": [116], "C–P–H": [111]}, "zero_point_energy_eV": 2.282, "atoms_Å": "P 0.000 0.000 0.000; H -0.637 0.425 1.175; C 0.744 -1.612 0.208; H 1.544 -1.532 0.953; H 1.161 -1.950 -0.742; H -0.009 -2.321 0.558; C 1.073 1.270 -0.656; H 1.884 1.444 0.062; H 1.492 0.942 -1.609; H 0.507 2.193 -0.795"}}], "run_times": ["ωB97X-D3(BJ) relaxations of a neutral species, with its vibrations, and its single points in four functionals and with spin–orbit coupling, and its ions at that structure, its Hartree–Fock orbitals and its dipole in small fields, in PySCF, 5 runs (1 to 10 atoms): 6 to 275 s each on 4 vCPUs (AMD EPYC).", "CCSD(T) in a quadruple-zeta basis, in PySCF, 14 runs (1 to 10 atoms): 4 to 340 s each on 4 vCPUs (AMD EPYC).", "search over the ions' shapes, conformers and spins, with the learned potential OrbMol-v2, 4 runs (4 to 10 atoms): 24 to 30 s each on 4 vCPUs (AMD EPYC).", "ωB97X-D3(BJ) relaxations of a cation, with its vibrations, and its single points in four functionals and with spin–orbit coupling, in PySCF, 5 runs (1 to 10 atoms): 4 to 236 s each on 4 vCPUs (AMD EPYC).", "ωB97X-D3(BJ) relaxations of an anion, in PySCF (10 atoms): 39 s on 4 vCPUs (AMD EPYC).", "ωB97X-D3(BJ) relaxations of an anion, with its vibrations, and its single points in four functionals and with spin–orbit coupling, in PySCF, 4 runs (1 to 9 atoms): 4 to 225 s each on 4 vCPUs (AMD EPYC, Intel Xeon).", "search over shapes, conformers and spins, with the learned potential OrbMol-v2 (6 atoms): 14 s on 4 vCPUs (AMD EPYC)."]}